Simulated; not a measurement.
{"formula": "Hf2Cr3Si", "space_group": "P6_3/mmc", "property": "a calculation that gave no result", "of": {"calculation": "magnetocrystalline anisotropy", "settings": {"functional": "r2SCAN", "self-consistent": false}}, "method": {"name": "magnetocrystalline anisotropy, for the crystal as relaxed in r²SCAN", "program": "dft"}, "notes": ["The remaining notes are on the crystal's structure and ground state.", "r²SCAN puts the magnetic metals Cr, Fe and Co too low in energy beside many of their compounds, so one that has been made can seem unstable, most of all where that element is among its competing phases.", "r²SCAN can give a metal moments that are too large, or that the real one lacks, and can choose the wrong order."], "caution": "The crystal's structure or ground state is in some doubt; see the notes after the results.", "structure": {"cell": {"a": 5.03, "c": 8.219}, "sites": [["Hf", "4f", "1/3", "2/3", 0.0646], ["Cr", "6h", 0.8265, 0.653, 0.25], ["Si", "2a", 0, 0, 0]], "relaxed_in": "r²SCAN", "starting_structure": "a calculated one from the Materials Project"}, "ground_state": {"method": "r²SCAN", "program": "dft", "energy_above_hull_meV_per_atom": 171, "magnetic_order": "antiferromagnetic"}, "notes_on_the_results": {"notes": ["The anisotropy is not settled, since the spins' response to spin–orbit coupling comes out unstable. An unstable response may be the method's fault, or the calculated collinear order may be no minimum.", "The remaining notes are on the crystal's structure and ground state.", "In its magnetic order, a distortion shifts atoms by up to 0.02 Å, which is averaged out in the structure that is given."]}, "run_times": {"this_calculation": ["r²SCAN single point with force-theorem magnetic anisotropy, stopped by an error, 3 runs (12 atoms, 256 k-points, spin-polarised): 66 s to 3.9 min each on 16 vCPUs (AMD EPYC), summing to 6.3 min."]}}